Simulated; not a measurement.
{"title": "On α-cristobalite SiO₂(101) with 4.9 F per nm², Htfac hands one tfac to one Si atom, and leaves with one of the surface's halogen atoms", "sort": "barrier of a ligand exchange", "process": "A model of a step in thermal atomic layer etching. Materials and reagents are varied systematically, so this pair needn't be a known or workable etch.", "equation": "F* + Htfac → tfac* + HF", "notation": "A star marks what is bound to the surface. Each gas is the one written molecule, though some would condense or form dimers, as those of Al and Ga do strongly. tfac is trifluoroacetylacetonate.", "surface": "α-cristobalite SiO₂(101) with 4.9 F per nm². The reacting atom is one of the top Si atoms, chosen for its bonds to F. It starts with 3 O and 1 F as neighbours, of which 1 F is terminal. Only paths that hand the ligand to that atom were searched.", "series": [{"series": "On fluorides and fluorinated surfaces, Htfac hands one tfac to a metal atom, and leaves with one of the surface's halogen atoms", "what_changes": "the surface", "here": "α-cristobalite SiO₂(101) with 4.9 F per nm²"}, {"series": "On α-cristobalite SiO₂(101) with 4.9 F per nm², HL hands one L to one Si atom, and leaves with one of the surface's halogen atoms", "what_changes": "the ligand L", "here": "tfac"}], "method": {"slab": "The slab was cut from the bulk crystal, with two sheets of tetrahedra. Its lowest layers are held at the bulk's places, and their cut bonds are capped with H. Its top was annealed with the learned potential PET-MAD-S 1.6, and r²SCAN+rVV10 then chose among several forms. For this record DFT relaxed all but the 40 held atoms of the slab's 104 (Si₃₂H₈O₅₆F₈), in a periodic cell of 12.86 by 12.86 Å at 99° (1.63 nm²) that is 25 Å high.", "dft": "Plane-wave PAW DFT, with a cutoff of 570 eV (around which the plane waves fade out), the Γ point alone, Gaussian smearing of 0.02 eV and a dipole correction. Each gas is one molecule in a box, at the same cutoff. Structures were converged on r²SCAN+rVV10's own forces, to 0.03 eV/Å unless a doubt says otherwise, by our optimiser, in which a learned potential only chooses the next point. Each energy is then a single point with a search for lower electronic states, magnetic ones included. The values in HSE06-D3(BJ), rev-vdW-DF2, RPBE and ωB97M-V are such single points on r²SCAN+rVV10's structures, and not those methods' own minima or saddles. RPBE has no dispersion term, so can put a state that dispersion binds, as it does a large adsorbed molecule, far too high.", "search": "Paths were searched with the potential PET-MAD (PET-MAD-S 1.6, learned from r²SCAN without spin), with D3(BJ) added. From 2 choices of reacting atoms it relaxed 288 poses with the bonds half made, tried to climb from 42 of them to saddles, and drove the bonds from 20 other starts, and found 26 paths, repeats included. 3 of the lowest paths were then tried in DFT. The record gives one that runs downhill from the gas if there is one, and otherwise the lowest, preferring those without side reactions. Each saddle has a negative curvature in DFT, and was followed down on both sides. A lower path, or another reaction altogether, may exist. Any barrier between the gas and the path's start wasn't searched for in DFT. Where a path's products lie above its saddle, it was ranked mostly by their energy in the potential. The potential also searched for deeper bound states, from about 30 starts in which the ligand had already passed. By the potential, none was deep enough for its rise to the products to exceed the path's largest.", "zero_point_terms": "They are harmonic, from the vibrations of 20 atoms at and around the reacting bonds, with all the others held.", "warnings": "The optimiser's points go through the program's interface for dynamics, which can warn of a trajectory's energy whenever the search jumps to an unrelated structure. A real change of electronic state at a given structure shows against its single point, and is then listed as a doubt."}, "known_errors": ["This sort missed our check against the temperatures at which chlorosilanes begin to exchange Cl for F on fluoride powders, which tests only an order. Over 14 cases, the path's highest point over the free reagent in r²SCAN+rVV10 put 16 of 22 like pairs (73%) in the measured order, where the mark was 75% and chance gives 50%. No other reagent or sort of surface was tested. Si(CH₃)₄, which doesn't react, lay above SiCl₄ on 5 of the 5 fluorides that have both values, where the mark was 5 of 6. No single step's measured barrier was found.", "A search with twice the effort and another seed led DFT to a highest saddle or a product over 0.1 eV lower in 8 of 28 repeated cases (by up to 1.19 eV), and to another sort of outcome in 3. On bare oxides alone, it found a lower one in 4 of 7. A finer k-mesh changed 14 cases' energies by 0.003 eV on average (0.4% of their mean size), and by at most 0.01.", "Molecules and crystals passed our check of the changes between like cases, against measured or tabulated enthalpies, which include the vibrations that these energies lack. r²SCAN+rVV10's mean errors, with their shares of the enthalpies' mean size, were 0.17 eV (5%) for 19 sublimations of halides, 0.10 eV (9%) for 13 gaseous dimers and adducts, 0.31 eV (33%) for 9 gas reactions that each exchange two to four F for Cl (half of it from InF₃ alone) and 0.33 eV (35%) for 4 reactions that form gaseous acetylacetonates. In the first two groups its values mostly lie above the enthalpies. On r²SCAN+rVV10's structures the four shares were 4, 8, 50 and 52% in HSE06-D3(BJ); 11, 10, 39 and 46% in rev-vdW-DF2; 43, 42, 41 and 53% in RPBE; 4, 5, 35 and 24% in ωB97M-V.", "Energies are electronic ones, extrapolated to no smearing, with no zero-point, thermal or entropy terms and no spin–orbit coupling. They hold for this slab and coverage, and the slab's size wasn't varied for this case."], "doubts": ["Some of these results are doubtful; see the notes after them."], "reacting_bonds": {"site_and_mechanism": "H goes to a terminal F of the same Si atom", "bonds_to_form": ["O106–Si82", "H105–F102"], "bonds_to_break": ["H105–O115"], "bonds_free_to_break_or_stay": ["F102–Si82"]}, "outcome": "One saddle was found on the path. The step's largest rise is from the adsorbed complex to the products apart.", "values": [{"quantity": "barrier", "definition": "The energy of the saddle less that of the adsorbed complex. The path itself starts 0.12 eV above the latter, and no barrier between those two was calculated.", "eV": {"r²SCAN+rVV10": 1.28, "HSE06-D3(BJ)": 1.35, "rev-vdW-DF2": 1.32, "RPBE": 1.6, "ωB97M-V": 1.27}, "agreement": "The slab's 4 methods with dispersion span 0.08 eV, or 6% of r²SCAN+rVV10's value.", "zero_point_term_to_add_eV": {"r²SCAN+rVV10": -0.07}}, {"quantity": "saddle's energy from the gas", "definition": "The energy of the saddle less that of the reactants apart. It's negative where the saddle lies below the gas's level.", "eV": {"r²SCAN+rVV10": 0.68, "HSE06-D3(BJ)": 0.84, "rev-vdW-DF2": 0.87, "RPBE": 1.87, "ωB97M-V": 0.67}, "agreement": "The slab's 4 methods with dispersion agree on the sign, and span 0.20 eV, or 29% of r²SCAN+rVV10's value. RPBE, without dispersion, has the same sign as r²SCAN+rVV10.", "zero_point_term_to_add_eV": {"r²SCAN+rVV10": -0.05}}, {"quantity": "reverse barrier", "definition": "The energy of the saddle less that of the path's end.", "eV": {"r²SCAN+rVV10": 0.04, "HSE06-D3(BJ)": 0.07, "rev-vdW-DF2": 0.02, "RPBE": 0.06, "ωB97M-V": 0.09}, "agreement": "The slab's 4 methods with dispersion span 0.07 eV.", "zero_point_term_to_add_eV": {"r²SCAN+rVV10": -0.04}}, {"quantity": "largest rise", "definition": "Each method's own largest rise from one state to a later one, between the reactants and the products, among the states that it calculated. In r²SCAN+rVV10 it's from the adsorbed complex to the products apart.", "eV": {"r²SCAN+rVV10": 1.58, "HSE06-D3(BJ)": 1.41, "rev-vdW-DF2": 1.48, "RPBE": 1.87, "ωB97M-V": 1.36}, "agreement": "The slab's 4 methods with dispersion span 0.22 eV, or 14% of r²SCAN+rVV10's value.", "zero_point_term_to_add_eV": {"r²SCAN+rVV10": -0.13}}, {"quantity": "adsorption energy", "definition": "The energy of the adsorbed complex less that of the reactants apart. It's negative where the gas binds, before it reacts. Only places near the reacting sites were searched.", "eV": {"r²SCAN+rVV10": -0.59, "HSE06-D3(BJ)": -0.5, "rev-vdW-DF2": -0.45, "RPBE": 0.27, "ωB97M-V": -0.59}, "agreement": "The slab's 4 methods with dispersion agree on the sign, and span 0.14 eV, or 24% of r²SCAN+rVV10's value. RPBE, without dispersion, has the opposite sign to r²SCAN+rVV10.", "zero_point_term_to_add_eV": {"r²SCAN+rVV10": 0.03}}, {"quantity": "reaction energy", "definition": "The energy of the products apart less that of the reactants apart. It's negative where the step releases energy. The surface after was relaxed from this path's end, and may not be in its lowest form.", "eV": {"r²SCAN+rVV10": 0.99, "HSE06-D3(BJ)": 0.91, "rev-vdW-DF2": 1.03, "RPBE": 1.54, "ωB97M-V": 0.77}, "agreement": "The slab's 4 methods with dispersion agree on the sign, and span 0.26 eV, or 26% of r²SCAN+rVV10's value. RPBE, without dispersion, has the same sign as r²SCAN+rVV10.", "zero_point_term_to_add_eV": {"r²SCAN+rVV10": -0.1}}, {"quantity": "reaction energy before anything leaves", "definition": "The energy of the path's end less that of the reactants apart.", "eV": {"r²SCAN+rVV10": 0.64, "HSE06-D3(BJ)": 0.77, "rev-vdW-DF2": 0.84, "RPBE": 1.81, "ωB97M-V": 0.59}, "agreement": "The slab's 4 methods with dispersion agree on the sign, and span 0.25 eV, or 39% of r²SCAN+rVV10's value. RPBE, without dispersion, has the same sign as r²SCAN+rVV10.", "zero_point_term_to_add_eV": {"r²SCAN+rVV10": -0.01}}, {"quantity": "desorption energy of what leaves", "definition": "The energy of the products apart less that of the path's end. It includes the surface's relaxation afterwards, and no barrier to it was searched for.", "eV": {"r²SCAN+rVV10": 0.35, "HSE06-D3(BJ)": 0.14, "rev-vdW-DF2": 0.19, "RPBE": -0.27, "ωB97M-V": 0.18}, "agreement": "The slab's 4 methods with dispersion agree on the sign, and span 0.21 eV, or 60% of r²SCAN+rVV10's value. RPBE, without dispersion, has the opposite sign to r²SCAN+rVV10.", "zero_point_term_to_add_eV": {"r²SCAN+rVV10": -0.09}}, {"quantity": "reaction energy once the surface has settled", "definition": "The same equation's energy, with the surface after in the lowest form that a separate search found for the ligand on that atom. It was relaxed by DFT, at a cutoff of 570 eV throughout, and no path to it was calculated. This record's doubts don't cover that form.", "eV": {"r²SCAN+rVV10": 0.64, "rev-vdW-DF2": 0.67, "RPBE": 1.37, "HSE06-D3(BJ)": 0.61, "ωB97M-V": 0.52}, "agreement": "The slab's 4 methods with dispersion agree on the sign, and span 0.15 eV, or 23% of r²SCAN+rVV10's value. RPBE, without dispersion, has the same sign as r²SCAN+rVV10."}], "rate_constants": {"about": "log₁₀ of rates in s⁻¹ over one saddle at one site, by harmonic transition-state theory. Each takes its method's energies, and r²SCAN+rVV10's quantum vibrations of the atoms that the zero-point terms cover, with those under 50 cm⁻¹ raised to that. The spread is that of the methods with dispersion. It isn't the whole error, since tunnelling, other paths, anharmonic motion and the other atoms' entropy are left out. None is given where a barrier is too low for the theory, or from a molecule that the method binds by under 3kT. They haven't been checked against measurements, and aren't rates of growth or etching.", "tables": [{"of": "From the gas over the saddle. It's for a free site and an ideal gas at 1 Torr, and holds while adsorbed molecules mostly desorb again. None is given where they would mostly fill the site. The products lie above this saddle, so the whole step can be far slower.", "rates": [{"celsius": 150, "log10_per_second": {"r²SCAN+rVV10": -8.8, "HSE06-D3(BJ)": -10.7, "rev-vdW-DF2": -10.9, "RPBE": -22.9, "ωB97M-V": -8.7}, "spread_in_decades": 2.2}, {"celsius": 250, "log10_per_second": {"r²SCAN+rVV10": -7.2, "HSE06-D3(BJ)": -8.8, "rev-vdW-DF2": -9.0, "RPBE": -18.7, "ωB97M-V": -7.1}, "spread_in_decades": 1.9}, {"celsius": 350, "log10_per_second": {"r²SCAN+rVV10": -6.1, "HSE06-D3(BJ)": -7.4, "rev-vdW-DF2": -7.6, "RPBE": -15.7, "ωB97M-V": -6.1}, "spread_in_decades": 1.5}]}, {"of": "From the adsorbed complex over the saddle. The molecule can desorb instead, so this doesn't rank gases by how readily they react. The products lie above this saddle, so the whole step can be far slower.", "rates": [{"celsius": 150, "log10_per_second": {"r²SCAN+rVV10": -2.6, "HSE06-D3(BJ)": -3.4, "rev-vdW-DF2": -3.1, "RPBE": null, "ωB97M-V": -2.5}, "spread_in_decades": 0.9}, {"celsius": 250, "log10_per_second": {"r²SCAN+rVV10": 0.1, "HSE06-D3(BJ)": -0.6, "rev-vdW-DF2": -0.3, "RPBE": null, "ωB97M-V": 0.2}, "spread_in_decades": 0.8}, {"celsius": 350, "log10_per_second": {"r²SCAN+rVV10": 1.9, "HSE06-D3(BJ)": 1.4, "rev-vdW-DF2": 1.6, "RPBE": null, "ωB97M-V": 2.0}, "spread_in_decades": 0.6}]}]}, "states": {"about": "All of these are r²SCAN+rVV10's, unless a key names another method. An atom's number is its place in the cell, and a bonded neighbour is any atom within about 1.3 times the sum of the covalent radii, which at a saddle can be a mere contact. Energies count from the surface before the step, with any arriving gas far away. An imaginary wavenumber is from DFT's curvature along a direction that the optimiser's model gave, so its size is a lower limit. Stiff vibrations are the harmonic ones above 1300 cm⁻¹, of the atoms around the reacting bonds alone. A slab's gap and edges are those of the whole thin slab at its k-points, surface states and underside included, so they aren't the material's own. Where a molecule has no bound empty level, its LUMO is a state of its box. The dipole is the whole cell's, and is positive where its positive end is on top.", "in_order": [{"state": "the surface before the step", "is": "a minimum", "lengths_Å": {"F102–Si82": 1.57}, "bonded_neighbours_Å": {"Si82": "F102 1.57, O86 1.61, O80 1.61, O58 1.62", "F102": "Si82 1.57"}, "bader_charges_e": {"Si82": 3.37, "F102": -0.86}, "gap_eV": {"r²SCAN+rVV10": 7.07, "HSE06-D3(BJ)": 8.23}, "band_edges_from_the_vacuum_eV": {"r²SCAN+rVV10": {"highest_filled": -9.39, "lowest_empty": -2.32}, "HSE06-D3(BJ)": {"highest_filled": -10.29, "lowest_empty": -2.06}}, "dipole_e_Å": -1.07}, {"state": "the arriving gas", "is": "a molecule of C₅H₅O₂F₃", "lengths_Å": {"H105–O115": 1.02}, "bonded_neighbours_Å": {"H105": "O115 1.02", "O106": "C107 1.24", "O115": "H105 1.02, C113 1.31"}, "bader_charges_e": {"H105": 0.65, "O106": -1.16, "O115": -1.19}, "homo_lumo_gap_eV": {"r²SCAN+rVV10": 3.8, "HSE06-D3(BJ)": 4.66}}, {"state": "the adsorbed complex", "is": "a minimum off the path, the lowest that was found with the gas whole, which may lie at another site", "energy_eV": -0.59, "lengths_Å": {"H105–O115": 1.01, "H105–O86": 2.37, "C107–F97": 2.93}, "bonded_neighbours_Å": {"O86": "Si82 1.61, Si62 1.61", "F97": "Si73 1.58", "H105": "O115 1.01", "C107": "O106 1.25, C112 1.41, C108 1.54", "O115": "H105 1.01, C113 1.31"}, "bader_charges_e": {"O86": -1.67, "F97": -0.87, "H105": 0.65, "C107": 0.94, "O115": -1.19, "sum over the atoms from the gas": 0.0}, "gap_eV": {"r²SCAN+rVV10": 3.75, "HSE06-D3(BJ)": 4.62}, "dipole_e_Å": -0.61}, {"state": "the path's start", "is": "a minimum", "energy_eV": -0.48, "lengths_Å": {"O106–Si82": 3.45, "H105–F102": 2.45, "H105–O115": 1.01, "F102–Si82": 1.57}}, {"state": "the saddle", "is": "a saddle", "energy_eV": 0.68, "lengths_Å": {"O106–Si82": 1.69, "H105–F102": 1.11, "H105–O115": 1.23, "F102–Si82": 2.14}, "angles_deg": {"F102–Si82–O106": 74, "O115–H105–F102": 173, "Si82–F102–H105": 116}, "imaginary_wavenumber_per_cm": 132, "bonded_neighbours_Å": {"Si82": "O58 1.62, O80 1.62, O86 1.63, O106 1.69, F102 2.14", "F102": "H105 1.11, Si82 2.14", "H105": "F102 1.11, O115 1.23", "O106": "C107 1.31, Si82 1.69", "O115": "H105 1.23, C113 1.25"}, "bader_charges_e": {"Si82": 3.37, "F102": -0.8, "H105": 0.7, "O106": -1.4, "O115": -1.18}, "gap_eV": {"r²SCAN+rVV10": 3.84, "HSE06-D3(BJ)": 4.79}, "dipole_e_Å": 0.13}, {"state": "the path's end", "is": "a minimum", "energy_eV": 0.64, "lengths_Å": {"O106–Si82": 1.66, "H105–F102": 1.02, "H105–O115": 1.37, "F102–Si82": 2.54}, "bonded_neighbours_Å": {"Si82": "O58 1.61, O80 1.61, O86 1.61, O106 1.66", "F102": "H105 1.02", "H105": "F102 1.02", "O106": "C107 1.32, Si82 1.66", "O115": "C113 1.24"}, "bader_charges_e": {"Si82": 3.37, "F102": -0.79, "H105": 0.72, "O106": -1.41, "O115": -1.18}, "gap_eV": {"r²SCAN+rVV10": 3.95, "HSE06-D3(BJ)": 4.92}, "dipole_e_Å": 0.04}, {"state": "the surface after the step", "is": "a minimum", "lengths_Å": {"O106–Si82": 1.63}, "bonded_neighbours_Å": {"Si82": "O86 1.61, O80 1.61, O58 1.61, O106 1.63", "O106": "C107 1.34, Si82 1.63", "O115": "C113 1.22"}, "bader_charges_e": {"Si82": 3.36, "O106": -1.43, "O115": -1.16}, "gap_eV": {"r²SCAN+rVV10": 3.29, "HSE06-D3(BJ)": 4.65}, "band_edges_from_the_vacuum_eV": {"r²SCAN+rVV10": {"highest_filled": -6.24, "lowest_empty": -2.94}, "HSE06-D3(BJ)": {"highest_filled": -7.18, "lowest_empty": -2.53}}, "dipole_e_Å": -0.51}, {"state": "the leaving gas", "is": "a molecule of HF", "lengths_Å": {"H105–F102": 0.92}, "stiff_vibrations_per_cm": [4093], "bonded_neighbours_Å": {"F102": "H105 0.92", "H105": "F102 0.92"}, "bader_charges_e": {"F102": -0.72, "H105": 0.72}, "homo_lumo_gap_eV": {"r²SCAN+rVV10": 9.74, "HSE06-D3(BJ)": 10.74}}]}, "structures": {"about": "Positions in Å of the reacting groups and the atoms that hold them, with the vacuum along +z. The minima and saddles are r²SCAN+rVV10's. The slab is periodic in its plane, so two bonded atoms may be printed a cell apart.", "the path's start": "O58 3.66 1.55 11.73; O80 2.18 3.59 12.39; Si82 3.50 2.76 12.80; O86 4.80 3.69 12.83; F102 3.30 2.16 14.23; H105 1.99 3.92 15.32; O106 2.84 5.26 15.09; C107 2.32 5.95 15.99; C108 2.88 7.38 16.15; F109 4.19 7.34 16.37; F110 2.66 8.09 15.03; F111 2.30 8.04 17.17; C112 1.28 5.53 16.83; C113 0.75 4.26 16.67; C114 -0.42 3.75 17.42; O115 1.24 3.43 15.79; H116 0.87 6.19 17.57; H117 -1.27 3.67 16.73; H118 -0.21 2.75 17.79; H119 -0.69 4.41 18.24", "the saddle": "O58 3.84 1.63 11.82; O80 2.24 3.68 12.40; Si82 3.49 2.78 12.90; O86 4.80 3.76 12.83; F102 1.98 1.34 13.38; H105 1.99 0.94 14.41; O106 3.59 2.56 14.57; C107 3.04 3.18 15.58; C108 3.45 4.65 15.72; F109 4.77 4.75 15.82; F110 3.06 5.35 14.64; F111 2.90 5.23 16.80; C112 2.25 2.60 16.52; C113 1.83 1.22 16.53; C114 1.31 0.67 17.81; O115 1.86 0.47 15.54; H116 1.97 3.20 17.38; H117 0.35 1.15 18.02; H118 1.16 -0.40 17.73; H119 1.98 0.92 18.64", "the path's end": "O58 3.81 1.52 11.92; O80 2.34 3.64 12.37; Si82 3.61 2.80 12.87; O86 4.95 3.70 12.81; F102 1.70 1.28 13.55; H105 1.87 0.90 14.48; O106 3.60 2.45 14.50; C107 3.24 3.09 15.59; C108 3.69 4.55 15.67; F109 5.03 4.63 15.66; F110 3.24 5.24 14.61; F111 3.25 5.16 16.77; C112 2.62 2.52 16.64; C113 2.18 1.14 16.72; C114 1.91 0.60 18.09; O115 2.00 0.40 15.75; H116 2.49 3.13 17.53; H117 1.02 1.09 18.49; H118 1.74 -0.47 18.05; H119 2.73 0.84 18.77"}, "notes_on_the_results": {"doubts": ["This path leaves the surface 0.35 eV above its lowest form, so its reaction energy, and any rise to its products, overstate what the exchange has to cost."]}, "run_times": ["search for a molecule's low forms with the learned potential OrbMol-v2, 2 runs (2 to 15 atoms): 16 to 101 s each on 8 vCPUs (AMD EPYC).", "search for the step's paths with the learned potential PET-MAD and D3(BJ) (119 atoms): 4,220 s on 16 vCPUs (Intel Xeon).", "r²SCAN+rVV10 relaxation, with the learned potential PET-MAD choosing the steps, 10 runs (104 to 119 atoms): 36 to 214 s each on 16 vCPUs (AMD EPYC, AMD EPYC 9755, Intel Xeon).", "r²SCAN+rVV10 single point, with a search for lower electronic states, 13 runs (104 to 119 atoms): 45 to 262 s each on 16 vCPUs (AMD EPYC, AMD EPYC 9755, Intel Xeon).", "r²SCAN+rVV10 relaxation of a molecule in the DFT code, with the learned potential PET-MAD choosing the steps, 3 runs (2 to 15 atoms): 11 to 207 s each on 8 vCPUs (AMD EPYC, AMD EPYC 9755, Intel Xeon).", "r²SCAN+rVV10 single point of a molecule in the DFT code, with a search for lower electronic states, 4 runs (2 to 15 atoms): 14 to 65 s each on 8 vCPUs (AMD EPYC, AMD EPYC 9755).", "r²SCAN+rVV10 search for saddles and their ends in the DFT code, with the learned potential PET-MAD choosing the steps (119 atoms): 600 s on 16 vCPUs (AMD EPYC).", "rev-vdW-DF2 single point of a molecule in the DFT code, with a search for lower electronic states, 3 runs (2 to 15 atoms): 14 to 43 s each on 8 vCPUs (AMD EPYC, Intel Xeon).", "RPBE single point of a molecule in the DFT code, with a search for lower electronic states, 3 runs (2 to 15 atoms): 8 to 17 s each on 8 vCPUs (AMD EPYC).", "HSE06-D3(BJ) single point of a molecule in the DFT code, with a search for lower electronic states, 2 runs (15 atoms): 9 to 19 s each on one H200.", "ωB97M-V single point of a molecule in the DFT code, with a search for lower electronic states, 2 runs (15 atoms): 18 to 22 s each on one H200.", "HSE06-D3(BJ) single point of a molecule in the DFT code, with a search for lower electronic states, 2 runs (2 atoms): 13 to 19 s each on 8 vCPUs (AMD EPYC).", "ωB97M-V single point of a molecule in the DFT code, with a search for lower electronic states, 2 runs (2 atoms): 36 to 66 s each on 8 vCPUs (AMD EPYC).", "rev-vdW-DF2 single point, with a search for lower electronic states, 3 runs (104 to 117 atoms): 32 to 75 s each on 16 vCPUs (AMD EPYC, Intel Xeon 6975P-C).", "RPBE single point, with a search for lower electronic states, 3 runs (104 to 117 atoms): 19 to 72 s each on 16 vCPUs (AMD EPYC, Intel Xeon).", "HSE06-D3(BJ) single point, with a search for lower electronic states (104 atoms): 16 s on one H200.", "ωB97M-V single point, with a search for lower electronic states (104 atoms): 29 s on one H200.", "rev-vdW-DF2 single points on 4 structures in the DFT code, with a search for lower electronic states (119 atoms): 319 s on 16 vCPUs (AMD EPYC 9755).", "RPBE single points on 4 structures in the DFT code, with a search for lower electronic states (119 atoms): 194 s on 16 vCPUs (AMD EPYC 9755).", "HSE06-D3(BJ) single points on 4 structures in the DFT code, with a search for lower electronic states (119 atoms): 68 s on one H100.", "ωB97M-V single points on 4 structures in the DFT code, with a search for lower electronic states (119 atoms): 149 s on one H100.", "r²SCAN+rVV10 force constants by finite differences in the DFT code, 5 runs (104 to 119 atoms): 197 to 2,209 s each on 16 vCPUs (AMD EPYC, Intel Xeon, Intel Xeon 6975P-C).", "r²SCAN+rVV10 force constants by finite differences in the DFT code, 2 runs (2 to 15 atoms): 41 to 1,699 s each on 8 vCPUs (AMD EPYC, Intel Xeon).", "search for bound states with the learned potential PET-MAD and D3(BJ) (119 atoms): 301 s on 16 vCPUs (AMD EPYC).", "HSE06-D3(BJ) single point, with a search for lower electronic states (104 atoms): 127 s on 16 vCPUs (AMD EPYC).", "ωB97M-V single point, with a search for lower electronic states (104 atoms): 360 s on 16 vCPUs (AMD EPYC).", "search for low forms with the learned potential PET-MAD and D3(BJ) (117 atoms): 1,194 s on 16 vCPUs (Intel Xeon).", "HSE06-D3(BJ) single point, with a search for lower electronic states (117 atoms): 16 s on one H100.", "ωB97M-V single point, with a search for lower electronic states (117 atoms): 38 s on one H100.", "r²SCAN+rVV10 relaxation of a molecule in the DFT code, with the learned potential OrbMol-v2 choosing the steps, 2 runs (2 to 15 atoms): 12 to 47 s each on 16 vCPUs (AMD EPYC).", "r²SCAN+rVV10 single point of a molecule in the DFT code, with a search for lower electronic states (15 atoms): 43 s on 16 vCPUs (AMD EPYC).", "rev-vdW-DF2 single point of a molecule in the DFT code, with a search for lower electronic states (15 atoms): 20 s on 16 vCPUs (AMD EPYC).", "RPBE single point of a molecule in the DFT code, with a search for lower electronic states (15 atoms): 10 s on 16 vCPUs (AMD EPYC)."]}